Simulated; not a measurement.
{"formula": "Rb2HgPuCl6", "space_group": "P-1", "property": "magnetic ground state among collinear orders", "method": {"name": "r²SCAN+rVV10", "program": "dft", "known_error": "On compounds of Ce, Yb and the actinides in our tests, it told rightly whether a magnet has a net moment or is an antiferromagnet in 29 of 41, and gave moments to 30 of 43 that have no magnetic order."}, "notes": ["The moments are spins alone, and a site's is that within a sphere whose radius is about 0.4 of its atom's shortest bond.", "The values with spin–orbit coupling rest on a further run, with no atom moved and the spins started along c. All the others leave it out. A small change in an actinide's spin doesn't show that the coupling matters little.", "A partly filled 5f shell has several states in r²SCAN, and a calculation can end in one that is up to 0.1 eV per atom above the lowest, with another gap and another ranking of the magnetic orders. An order of the 5f electrons can distort a crystal far more here than it really does: in our tests it strained a cubic one by 3.5%.", "The moments on plutonium are the spins alone, without the orbital moment, which opposes the spin and is usually as large or larger. The real moments on plutonium, and their order, may be quite different, or they may vanish.", "r²SCAN puts the filled 5f levels of plutonium too high and the empty ones too low, so the real gap may be much wider than r²SCAN's, as it was by 1.5 to 2 eV in our tests of three dioxides."], "caution": "Some of these results are doubtful; see the notes after them.", "values": {"magnetic_order": "ferromagnetic", "kind_of_order_is_decided_in_this_method": false, "net_moment_μB_per_formula_unit": 4.0, "magnetisation_T": 0.14, "site_moments_μB": {"Hg": -0.03, "Pu": 3.89}, "with_spin_orbit": {"sizes_of_spin_moments_μB": {"Pu": 3.69}, "net_spin_moment_μB_per_formula_unit": 3.84}, "without_it_on_the_same_k_points": {"sizes_of_spin_moments_μB": {"Pu": 3.89}, "net_spin_moment_μB_per_formula_unit": 4.0}, "list_of_orders": [{"order": "spins opposed in none of the Pu–Pu pairs at 6.98 Å, none at 7.15 Å and all at 8.08 Å", "energy_meV_per_magnetic_atom": -0.1}, {"order": "spins opposed in none of the Pu–Pu pairs at 6.98 Å, all at 7.15 Å and none at 8.08 Å", "energy_meV_per_magnetic_atom": 0.0}, {"order": "parallel spins", "energy_meV_per_magnetic_atom": 0}, {"order": "spins opposed in all of the Pu–Pu pairs at 6.98 Å, all at 7.15 Å and none at 8.08 Å", "energy_meV_per_magnetic_atom": 0.0}]}, "structure": {"cell": {"a": 6.98, "b": 7.146, "c": 8.083, "alpha": 71.85, "beta": 71.42, "gamma": 62.15}, "sites": [["Rb", "2i", 0.2142, 0.2052, 0.252], ["Hg", "1a", 0, 0, 0], ["Pu", "1h", 0.5, 0.5, 0.5], ["Cl", "2i", 0.1517, 0.6543, 0.3685], ["Cl", "2i", 0.3231, 0.3083, 0.8018], ["Cl", "2i", 0.3299, 0.8501, 0.6244]], "relaxed_in": "r²SCAN+rVV10", "starting_structure": "a calculated one from the Alexandria database"}, "ground_state": {"method": "r²SCAN+rVV10", "program": "dft", "energy_above_hull_meV_per_atom": 136}, "notes_on_the_results": {"notes": ["By their coarse meshes of k-points, the list's energies can be several meV off.", "The lowest orders that were compared lie within 1 meV per magnetic atom of each other, so in this method the crystal would order only below about 10 K, if at all, unless other pairs of spins couple more strongly.", "The crystal's relaxation began in space group R3 with 10 atoms in the primitive cell, and didn't keep that symmetry.", "The magnetic order is undecided, since the lowest states are too close to rank with confidence. One of them has opposed spins and no net moment, and the values are for another.", "This is the lowest state found from 17 collinear starts. The list's distances and energies, per Pu, are from rougher runs with fewer k-points, on one structure close to the final one. The differences below zero are too small for those runs to tell, and the lowest had no final run. The gap depends on the order: in r²SCAN+rVV10 and on the same k-points, another tied state, with opposed spins and no net moment, has a gap that is 0.09 eV wider. The list leaves out further states, from +0.1 up.", "The states in the list of orders may have different fillings of the f orbitals, and much of their differences in energy may not be a coupling of the spins.", "Parallel spins gain 204 meV per Pu by a distortion that changes the crystal's symmetry, to which an opposed order led. Much of that gain may come from another filling of the f orbitals, and not from the atoms' moves."]}}